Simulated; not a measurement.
{"formula": "Ca2EuBi2", "space_group": "P-3m1", "property": "band gap", "method": {"name": "HSE06, without phonons or spin–orbit coupling", "program": "our DFT code", "known_error": "In our tests on three rock-salt chalcogenides of divalent europium, HSE06's gap was 1 to 1.5 eV narrower than the measured one, and we have no test on its other compounds."}, "notes": ["Whether the gap is direct is judged in the zone of the magnetic cell, which is twice as large as the crystal's primitive cell and folds its bands.", "With divalent europium this gap depends on the code: VASP's is usually about 0.3 eV narrower than our DFT code's.", "Spin–orbit coupling, which is left out, may narrow or close this gap.", "In our tests on 266 insulators with bismuth, it took 0.45 eV off the gap in the median, and up to 1.7.", "HSE06 with spin–orbit coupling isn't set up here for magnets.", "The remaining notes are on the crystal's structure and ground state.", "r²SCAN can make the volume of a compound of divalent Eu 5% too small.", "r²SCAN puts europium's filled 4f states too high, so the real gap may be much wider than r²SCAN's.", "The ground state's two gaps alone don't show whether spin–orbit coupling has inverted the bands.", "r²SCAN+rVV10 can choose the wrong magnetic order, or give one to a crystal that really has none."], "caution": "The crystal's structure or ground state is in some doubt; see the notes after the results.", "structure": {"cell": {"a": 5.181, "c": 7.857}, "sites": [["Ca", "2d", "1/3", "2/3", 0.3506], ["Eu", "1a", 0, 0, 0], ["Bi", "2d", "1/3", "2/3", 0.7716]], "relaxed_in": "r²SCAN+rVV10", "starting_structure": "a guess, made by putting other elements into another crystal's structure, and relaxing or resizing it with learned potentials"}, "values": {"band_gap_eV": 1.28, "gap_type": "indirect, but nearly direct", "least_direct_gap_eV": 1.3, "band_gap_with_spin_orbit_eV": null}, "ground_state": {"method": "r²SCAN+rVV10", "program": "our DFT code", "energy_above_hull_meV_per_atom": 32, "band_gap_eV": 0.36, "band_gap_with_spin_orbit_eV": 0.16, "magnetic_order": "antiferromagnetic", "kind_of_order_is_decided_in_this_method": false}, "notes_on_the_results": {"notes": ["The remaining notes are on the crystal's structure and ground state.", "The magnetic order is undecided, since the lowest states are too close to rank with confidence.", "The gap depends on the order: in r²SCAN+rVV10 and on the same k-points, another state, with a net moment of 7.0 μB per formula unit, has a gap that is 0.15 eV narrower."]}, "run_times": {"this_property": ["Our DFT code, HSE06 single point with band energies (10 atoms, 36 k-points, bands at 4 k-points, spin-polarised): 3.1 min on 16 vCPUs (Intel Xeon)."]}}